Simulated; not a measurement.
{"formula": "Cu2MoS4", "space_group": "P-42m", "property": "dielectric response", "method": {"name": "r²SCAN perturbation theory for the field, and r²SCAN+rVV10 finite displacements for the vibrations, at 0 K", "program": "dft", "known_error": "In our tests against measurements, in r²SCAN, electronic permittivities over 5, in transition metals' compounds, were typically 16% too high (12 crystals), and static ones under 20 in those compounds were 13% off (10, mostly measured at room temperature)."}, "notes": ["In our tests on crystals that have gaps under 1.5 eV and no Pb or Bi, the electronic permittivity was up to 40% off.", "Our six compounds of Cu had electronic permittivities 15 to 38% too high.", "The indices and the reflectance, at normal incidence, hold well below the gap and above the vibrations, and the polarisability is by Clausius and Mossotti's relation. A single permittivity is a mean over directions, and the single index and the reflectance follow from the mean electronic permittivity. The principal indices are listed lowest first, and the birefringence is their spread.", "Tensors have x along a and y in the plane of a and b, and a Born tensor is that of the atom at its site's listed position, with a row for each direction of the field.", "The listed frequencies are harmonic, at Γ and transverse, with each degenerate set given once. Stability away from Γ wasn't calculated.", "The static permittivity is for a cell that keeps its shape, so it leaves out any part from a piezoelectric strain.", "The remaining notes are on the crystal's structure and ground state.", "r²SCAN+rVV10 puts Cu's and Ag's filled d levels too high, so such a compound's gap is typically 0.6 to 1.1 eV too narrow, and can close."], "values": {"static_permittivity": 6.77, "electronic_permittivity": 6.38, "ionic_permittivity": 0.39, "refractive_index": 2.53, "principal_refractive_indices": [2.17, 2.687, 2.687], "birefringence": 0.517, "reflectance_below_the_gap": 0.187, "electronic_polarisability_Å3_per_formula_unit": 22.8, "static_permittivity_tensor": [[7.66, 0, 0], [0, 7.66, 0], [0, 0, 4.99]], "electronic_permittivity_tensor": [[7.22, 0, 0], [0, 7.22, 0], [0, 0, 4.71]], "born_charges_e": [{"site": "Cu", "mean": 0.02, "tensor": [[-0.55, 0, 0], [0, 0.38, 0], [0, 0, 0.23]]}, {"site": "Mo", "mean": 2.1, "tensor": [[2.55, 0, 0], [0, 2.55, 0], [0, 0, 1.21]]}, {"site": "S", "mean": -0.54, "tensor": [[-0.59, -0.57, -0.88], [-0.57, -0.59, -0.88], [-0.49, -0.49, -0.42]]}], "infrared_active_frequencies_cm-1": [107, 117, 204, 217, 223, 280, 454, 458], "permittivity_that_each_adds": [0.01, 0.04, 0.01, 0.01, 0.01, 0.0, 0.05, 0.26], "other_optical_frequencies_cm-1": [98, 234, 261, 305, 443], "highest_polar_longitudinal_frequency_cm-1": 471}, "structure": {"cell": {"a": 5.36, "c": 5.166}, "sites": [["Cu", "2e", 0.5, 0, 0], ["Mo", "1a", 0, 0, 0], ["S", "4n", 0.2404, 0.2404, 0.2494]], "relaxed_in": "r²SCAN+rVV10", "starting_structure": "a calculated one from the Alexandria database"}, "ground_state": {"method": "r²SCAN+rVV10", "program": "dft", "energy_above_hull_meV_per_atom": 75, "magnetic_order": "none"}, "notes_on_the_results": {"notes": ["Of the 0.39 that the ions add to the mean permittivity, 0.26 comes from the vibration at 458 cm⁻¹ (kinetic energy 64% S and 33% Mo), 0.05 from that at 454 cm⁻¹ (69% S and 29% Mo) and 0.04 from that at 117 cm⁻¹ (42% Mo, 34% S and 24% Cu). The polar vibrations' mean frequency, weighted by what each adds and taken over inverse squares, is 277 cm⁻¹. That leaves out those under 117 cm⁻¹, which together add only 0.01.", "The lowest optical vibration's kinetic energy is 82% Cu and 18% S, and the highest one's 64% S and 33% Mo.", "The remaining notes are on the crystal's structure and ground state.", "Another structure of this formula, one built by analogy with a form of Cu₂WS₄, in space group I-42m, lies 7 meV per atom below the crystal."]}, "run_times": {"this_property": ["r²SCAN+rVV10 finite-difference Γ-point phonons with their ground state (7 atoms, 96 k-points): 15 s on 16 vCPUs (AMD EPYC).", "r²SCAN DFPT permittivity and Born charges with their ground state (7 atoms, 96 k-points, further k-points of its own for the field's response): 29 s on 4 vCPUs (AMD EPYC).", "Together these used 5.9 vCPU-minutes."]}}